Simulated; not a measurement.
{"formula": "V4Mn2Fe3", "space_group": "P-3m1", "property": "Bader charges", "method": {"name": "r²SCAN, with Bader's analysis of the density", "program": "our DFT code", "known_error": "In our tests on over 100 crystals, our DFT code's and VASP's mean charges of an element differed by 0.01 e in the median, and by about 0.3 e at most, in perchlorates, where our DFT code's match a calculation with all the electrons."}, "notes": ["Sites are numbered by element in the order of the structure's list, and are given only where an element's atoms differ by 0.05 e or more.", "A Bader charge is not an oxidation state: in a salt it's usually smaller, and in an alloy it also counts how the atoms share the space.", "Our own script averages the atoms' charges, and gives any maximum of the density on a bond between two like atoms of a non-metal or metalloid to those atoms.", "Electrons between the atoms, as in an electride, count as an atom's unless the density has a maximum there.", "The remaining notes are on the crystal's structure and ground state.", "r²SCAN puts the magnetic metals Cr, Fe and Co too low in energy beside many of their compounds, so one that has been made can seem unstable, most of all where that element is among its competing phases.", "r²SCAN can give a metal moments that are too large, or that the real one lacks, and can choose the wrong order.", "r²SCAN's large moments on V made several metals' volumes over 5% too large in our tests."], "structure": {"cell": {"a": 4.141, "c": 7.808}, "sites": [["V", "2c", 0, 0, 0.3336], ["V", "2d", "1/3", "2/3", 0.1112], ["Mn", "2d", "1/3", "2/3", 0.7779], ["Fe", "1a", 0, 0, 0], ["Fe", "2d", "1/3", "2/3", 0.4417]], "relaxed_in": "r²SCAN", "starting_structure": "a calculated one from the Alexandria database"}, "values": {"mean_charges_e": {"V": 0.68, "Mn": -0.49, "Fe": -0.59}, "charges_of_unlike_sites_e": {"Fe1": -0.74, "Fe2": -0.51}, "mean_basin_volumes_Å3": {"V": 11.1, "Mn": 14.2, "Fe": 14.3}}, "ground_state": {"method": "r²SCAN", "program": "our DFT code", "energy_above_hull_meV_per_atom": 40, "magnetic_order": "ferrimagnetic"}, "run_times": {"this_property": ["Our DFT code, r²SCAN single point with Bader charges (9 atoms, 972 k-points, spin-polarised): 37 s on 16 vCPUs (AMD EPYC)."]}}